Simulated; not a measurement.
{"formula": "La4RuGa", "space_group": "C2/c", "property": "electric field gradients and quadrupole couplings", "method": {"name": "r²SCAN", "program": "dft", "known_error": "In our tests on 74 crystals, none a known magnet or with a U, 83 quadrupole couplings lay typically 10% from the measured ones, but small ones can be far off, and in four salts with nearly degenerate d orbitals Fe's Mössbauer splittings were mostly 1.6 to 3 times too large."}, "notes": ["The gradients are for atoms at rest. Vzz is the tensor's principal value of largest size. A coupling is the size of eQVzz/h, for the isotope's tabulated quadrupole moment Q (Stone, IAEA, INDC(NDS)-0833, 2021). A site's number counts its element's sites in the structure's order.", "The gradients are those of the magnetic state, whose order, uneven filling of the orbitals or slight distortion can give a site a gradient or an asymmetry that the structure's symmetry forbids. Where it makes a site's atoms differ, the largest is given. An NQR line leaves out the hyperfine field of that order, which would split it."], "caution": "Some of these results are doubtful; see the notes after them.", "structure": {"cell": {"a": 9.05, "b": 14.249, "c": 6.396, "beta": 119.32}, "sites": [["La", "8f", 0.1197, 0.1835, 0.0802], ["La", "8f", 0.222, 0.436, 0.3265], ["Ru", "4e", 0, 0.0048, 0.25], ["Ga", "4e", 0, 0.6253, 0.25]], "relaxed_in": "r²SCAN", "starting_structure": "a calculated one from the Alexandria database"}, "values": {"sites": {"La1": {"Vzz_1e21_V_per_m2": -8.86, "asymmetry": 0.61, "isotope": "139La", "quadrupole_coupling_size_MHz": 44.1, "highest_NQR_line_MHz": 9.09}, "La2": {"Vzz_1e21_V_per_m2": -5.66, "asymmetry": 0.59, "isotope": "139La", "quadrupole_coupling_size_MHz": 28.2, "highest_NQR_line_MHz": 5.83}, "Ru": {"Vzz_1e21_V_per_m2": 14.9, "asymmetry": 0.13, "isotope": "101Ru", "quadrupole_coupling_size_MHz": 166, "highest_NQR_line_MHz": 49.6}, "Ga": {"Vzz_1e21_V_per_m2": 4.91, "asymmetry": 0.46, "Vzz_axis": "at 68° to its shortest bond (to La)", "isotope": "69Ga", "quadrupole_coupling_size_MHz": 20.3, "highest_NQR_line_MHz": 10.5}}}, "ground_state": {"method": "r²SCAN", "program": "dft", "energy_above_hull_meV_per_atom": 36, "magnetic_order": "ferromagnetic", "kind_of_order_is_decided_in_this_method": false}, "notes_on_the_results": {"notes": ["By Löwdin's projections, Ga's p orbital along the axis of Vzz holds 0.81 electrons, and the two across it 0.80 each on average. These counts move charge from anions to cations, so they compare only between sites with like neighbours, and to about 0.03 electron. In our tests an imbalance of under 0.2 electron followed the gradient poorly.", "At La1, La2 and Ru, a coarser mesh of k-points may change the gradient by up to a quarter, or by 0.04 × 10²¹ V/m² where it is small.", "The remaining notes are on the crystal's structure and ground state.", "The magnetic order is undecided, since a rougher run with opposed spins, which are slight within the atomic spheres, ended near or below parallel spins and wasn't followed up. DFT often gives a metal weak moments that the real one lacks, so this one's may not be real."]}, "run_times": {"this_property": ["r²SCAN single point with electric field gradients, 2 runs (12 atoms, spin-polarised): 74 s (288 k-points) and 2.6 min (540 k-points) on 16 vCPUs (AMD EPYC).", "r²SCAN single point (12 atoms, 288 k-points, spin-polarised): 95 s on 16 vCPUs (AMD EPYC).", "Together these used 87 vCPU-minutes."]}}